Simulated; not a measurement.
{"formula": "MgSb2O6", "space_group": "P4_2/mnm", "property": "effective masses", "method": {"name": "r²SCAN without spin–orbit coupling or phonons, as the bare bands' conductivity masses, averaged over each edge's carriers at 300 K", "program": "The DFT code and BoltzTraP2 26.3.1", "known_error": "In our tests against HSE06 with spin–orbit coupling, r²SCAN's mean masses were 8% off for the electrons of 12 semiconductors and 13% off for the holes of nine, which were mostly too light."}, "notes": ["A carrier's mass is the harmonic mean over directions.", "The distance to the next band is the least at one k-point, among the states within 0.1 eV of the edge.", "The remaining notes are on the crystal's structure and ground state.", "The gap in r²SCAN is typically 20 to 30% too narrow, by our tests."], "structure": {"cell": {"a": 4.668, "c": 9.264}, "sites": [["Mg", "2a", 0, 0, 0], ["Sb", "4e", 0, 0, 0.3323], ["O", "4f", 0.3101, 0.3101, 0], ["O", "8j", 0.3016, 0.3016, 0.328]], "relaxed_in": "r²SCAN", "starting_structure": "a measured one from the Crystallography Open Database"}, "values": {"electron_mass_mₑ": 0.31, "electron_masses_by_direction_mₑ": {"in the ab plane": 0.33, "along c": 0.29}, "electron_density_of_states_mass_mₑ": 0.31, "effective_density_of_conduction_states_at_300_K_per_cm3": 4.3e+18, "conduction_bottom_at": "Γ", "distance_to_the_next_conduction_band_eV": 1.97, "hole_mass_mₑ": 1.6, "hole_masses_by_direction_mₑ": {"in the ab plane": 1.5, "along c": 1.9}, "hole_density_of_states_mass_mₑ": 1.6, "effective_density_of_valence_states_at_300_K_per_cm3": 4.9e+19, "valence_top_at": "Γ", "distance_to_the_next_valence_band_eV": 0.35}, "ground_state": {"method": "r²SCAN", "program": "dft", "energy_above_hull_meV_per_atom": 0, "magnetic_order": "none"}, "run_times": {"this_property": ["r²SCAN single point with band energies, 2 runs (18 atoms, 75 k-points): 7 s (bands at 40 k-points) and 9 s (bands at 42 k-points) on 4 vCPUs (AMD EPYC).", "r²SCAN single point with band energies, 4 runs (18 atoms, 75 k-points): from 7 s (bands at 64 k-points) to 37 s (bands at 320 k-points) on 16 vCPUs, summing to 65 s.", "BoltzTraP2, band interpolation and Boltzmann transport (18 atoms, 3 bands, 198 irreducible k-points): 6 s on 4 vCPUs (Intel Xeon).", "Together these used 19 vCPU-minutes."]}}